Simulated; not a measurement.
{"formula": "MnFeGaO4", "space_group": "Imma", "property": "relaxed structure and formation energy", "method": {"name": "r²SCAN+U (U = 1.7 eV on Mn and 2.5 eV on Fe)", "program": "dft", "known_error": "On oxides and halides with a U in our tests, it missed measured formation enthalpies by 0.03 eV per atom and volumes by 1% on average. Its competing phases and elements may have used any of our builds. Put on one zero, their energies agreed within 0.13 meV per atom in nine of ten, but about one magnetic run in fifty ended in another state."}, "notes": ["A learned potential took the relaxation's first steps, and DFT finished it. No distortion of lower symmetry was looked for, except any that an order of spins or orbitals brings, so the crystal may be unstable against one.", "The hull is built from a list of measured and predicted phases of these elements, in the same method. Most of those were relaxed by a learned potential and then loosely by DFT, which in a few left the potential's cell as it was.", "The energies of the metals with a U, and of O₂, F₂ and Cl₂, each have a shift that is fitted to measured formation enthalpies.", "A label such as O1 counts that element's sites, in the structure's order.", "Our list of phases has no other structure of this formula, so none was compared.", "The relaxed crystal is itself among the listed phases, one from the Materials Project.", "In our tests on oxides, the gap in r²SCAN with a U missed measured ones by 0.5 eV on average, and was about as often too wide as too narrow.", "r²SCAN+U can choose the wrong magnetic order, or give one to a crystal that really has none."], "structure": {"cell": {"a": 5.982, "b": 6.015, "c": 8.522}, "sites": [["Mn", "4e", 0, 0.25, 0.6237], ["Fe", "4a", 0, 0, 0], ["Ga", "4c", 0.25, 0.25, 0.25], ["O", "8h", 0, 0.029, 0.2392], ["O", "8i", 0.2278, 0.25, 0.0155]], "relaxed_in": "r²SCAN+U (U = 1.7 eV on Mn and 2.5 eV on Fe)", "before_relaxation": {"source": "a calculated one from the Materials Project", "space_group": "Imma", "cell": {"a": 6.102, "b": 6.122, "c": 8.661}, "sites": [["Mn", "4e", 0, 0.25, 0.6256], ["Fe", "4a", 0, 0, 0], ["Ga", "4c", 0.25, 0.25, 0.25], ["O", "8h", 0, 0.0299, 0.2375], ["O", "8i", 0.2245, 0.25, 0.0157]]}}, "values": {"formation_energy_eV_per_atom": -1.987, "energy_above_hull_meV_per_atom": 8, "band_gap_eV": 1.5, "gap_is_direct": true, "least_direct_gap_eV": 1.5, "density_g_per_cm3": 5.3, "volume_Å3_per_atom": 10.95, "magnetic_order": "ferrimagnetic", "kind_of_order_is_decided_in_this_method": true, "net_moment_μB_per_formula_unit": 0.0, "dimensions_of_bonding": 3, "is_polar": false, "nearest_neighbours_Å": {"Ga–O": 2.0, "Mn–O": 2.01, "Fe–O": 2.03}, "neighbours": {"Mn": "4 O (2 at 2.01 and 2 at 2.05 Å) [MnO₄ tetrahedron]", "Fe": "6 O (4 at 2.03 and 2 at 2.05 Å) [FeO₆ octahedron, angles 83 to 97°]", "Ga": "6 O at 2.00 Å [GaO₆ octahedron, angles 83 to 97°]", "O1": "2 Ga at 2.00 Å, 1 Mn at 2.05 Å and 1 Fe at 2.05 Å", "O2": "1 Ga at 2.00 Å, 1 Mn at 2.01 Å and 2 Fe at 2.03 Å"}, "shortest_distances_of_other_pairs_Å": {"Ga–Ga": 2.99, "Fe–Ga": 3.01, "Fe–Fe": 3.01, "Mn–Fe": 3.51, "Mn–Ga": 3.52, "Mn–Mn": 3.67}, "lowest_mixture_of_other_formulas": [{"formula": "MnFe2O4", "space_group": "Fd-3m", "share_of_atoms": 0.5, "formation_energy_eV_per_atom": -1.826}, {"formula": "MnGa2O4", "space_group": "Fd-3m", "share_of_atoms": 0.5, "formation_energy_eV_per_atom": -2.165, "structure_is_by_analogy": true}], "energy_above_that_mixture_meV_per_atom": 8}, "measured": ["Measured on MnFeGaO4 (spinel, Fd-3m): saturation moment per atom 0.119 μB (quenched).", "Measured on MnFeGaO4 (spinel, Fd-3m): saturation moment per atom 0.0786 μB (slowly cooled)."], "notes_on_the_results": {"notes": ["Through its 4 O, Mn shares corners with 6 Fe and 6 Ga. Through its 6 O, Fe shares edges with 2 Fe and 4 Ga, and corners with 6 Mn. Through its 6 O, Ga shares edges with 4 Fe and 2 Ga, and corners with 6 Mn.", "The formation energy is relative to Mn's fitted energy, Fe's fitted energy, α-Ga and O₂'s fitted energy.", "Occupations of the d shells' natural orbitals, out of 1 for each spin, with U = 2.5 eV on Fe and 1.7 eV on Mn: Mn, majority 0.99 × 2, 0.98 × 3 and minority 0.08 × 2, 0.07, 0.04 × 2; Fe, majority 1.00 × 3, 0.99 × 2 and minority 0.28, 0.27, 0.09, 0.08, 0.07.", "The band gap is direct, at Γ. Both edges of the gap belong to the spin of the positive moments."]}, "run_times": {"relaxation_and_ground_state": ["The learned potential PET-OMat, first guess at the structure, which DFT may not use (14 atoms): 7 s on 4 vCPUs (Intel Xeon).", "r²SCAN+U single point, 15 runs (spin-polarised): from 6 s (14 atoms, 48 k-points, light settings) to 26 s (14 atoms, 288 k-points) on 4 vCPUs, summing to 3.3 min.", "r²SCAN+U single point, 2 runs (spin-polarised): 7 s (28 atoms, 32 k-points, light settings) and 12 s (14 atoms, 288 k-points) on 16 vCPUs (AMD EPYC).", "r²SCAN+U relaxation, 3 runs (14 atoms, 4×4×4 k-mesh, spin-polarised): from 11 s (6 steps) to 26 s (5 steps) on 4 vCPUs, summing to 58 s.", "r²SCAN+U search for the lowest filling of the orbitals (14 atoms, 16 k-points, spin-polarised, light settings): 2.1 min on 4 vCPUs (AMD EPYC 9R45).", "r²SCAN+U single point with band energies, 2 runs (14 atoms, 288 k-points, spin-polarised): 14 s (bands at 4 k-points) and 31 s (bands at 92 k-points) on 4 vCPUs (AMD EPYC).", "Together these used 34 vCPU-minutes."]}}